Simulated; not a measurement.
{"formula": "KFe2(HSeO3)(SeO3)3", "space_group": "P2", "property": "band gap", "method": {"name": "HSE06, without phonons or spin–orbit coupling", "program": "dft", "known_error": "In our tests on 44 magnetic insulators of 3d metals, HSE06 missed the measured gap, mostly an edge of absorption, by 0.7 eV on average, and was usually too wide."}, "notes": ["Excitations within a partly filled d shell can absorb light far below this gap.", "Coordinates of k are in the reciprocal axes of the conventional cell.", "The remaining notes are on the crystal's structure and ground state.", "r²SCAN+U can choose the wrong magnetic order, or give one to a crystal that really has none."], "structure": {"cell": {"a": 10.049, "b": 5.295, "c": 10.64, "beta": 97.21}, "sites": [["K", "1a", 0, -0.0059, 0], ["K", "1d", 0.5, 0.0812, 0.5], ["Fe", "2e", 0.2424, 0.0545, 0.7574], ["Fe", "2e", 0.2476, 0.5692, 0.2599], ["H", "2e", 0.4822, 0.3844, 0.7339], ["Se", "2e", 0.0978, 0.0783, 0.3554], ["Se", "2e", 0.2352, 0.5618, 0.5733], ["Se", "2e", 0.2731, 0.5498, 0.9379], ["Se", "2e", 0.4086, 0.0413, 0.1528], ["O", "2e", 0.0696, 0.1256, 0.6534], ["O", "2e", 0.0997, 0.777, 0.2986], ["O", "2e", 0.1443, 0.2468, 0.2304], ["O", "2e", 0.1793, 0.7512, 0.8379], ["O", "2e", 0.1944, 0.2707, 0.9028], ["O", "2e", 0.2116, 0.6351, 0.0744], ["O", "2e", 0.3047, 0.846, 0.6139], ["O", "2e", 0.3119, 0.4902, 0.4433], ["O", "2e", 0.3278, 0.3627, 0.6805], ["O", "2e", 0.3832, 0.8648, 0.2788], ["O", "2e", 0.4219, 0.3526, 0.2269], ["O", "2e", 0.4293, 0.0028, 0.8625]], "relaxed_in": "r²SCAN+U (U = 2.5 eV on Fe)", "starting_structure": "a calculated one from the Materials Project"}, "values": {"band_gap_eV": 3.45, "gap_type": "direct", "valence_top_at": "zone-boundary point k = (0.5, 0, 0)", "conduction_bottom_at": "zone-boundary point k = (0.5, 0, 0)", "least_direct_gap_eV": 3.45, "sizes_of_the_largest_moments_within_atomic_spheres_μB": {"Fe": 4.04, "O": 0.11}}, "ground_state": {"method": "r²SCAN+U", "program": "dft", "energy_above_hull_meV_per_atom": 0, "band_gap_eV": 2.48, "magnetic_order": "ferrimagnetic"}, "notes_on_the_results": {"notes": ["Both edges belong to the spin of the positive moments.", "The remaining notes are on the crystal's structure and ground state.", "Its opposed Fe moments are equal, as in an antiferromagnet, and it counts as ferrimagnetic only because no symmetry relates their sites."]}, "run_times": {"this_property": ["HSE06 single point with band energies (40 atoms, 12 k-points, bands at 7 k-points, spin-polarised): 1.7 min on 32 vCPUs (AMD EPYC)."]}}